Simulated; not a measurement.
{"reaction": "[TeCl(OH)₃(H₂O)₂] ⇌ [TeOCl(OH)₂(H₂O)]⁻ + H₂O + H⁺", "what": "Loss of a proton from Te(IV) with 1 × chloride, at a net charge of 0", "ligand": {"name": "chloride", "as_a_neutral_molecule": "HCl", "SMILES_without_its_movable_protons,_and_with_its_donors_numbered": "[Cl-:1]"}, "about": "An equilibrium in water at 25 °C and infinite dilution, of the sort that decides what wet etches, cleans and polishes dissolve and keep in solution. A complex here has one central atom, and is given in its lowest form found, with whatever number of bound waters that has. Ions and ligands are crossed to fill series, so many of these species would really precipitate, polymerise or react further, or form too slowly to be seen, and none of that is considered.", "series": ["Loss of a proton from M(IV) with 1 × chloride, at a net charge of 0", "Loss of a proton from Te(IV) with 1 × L, at a net charge of 0", "Loss of a proton from Te(IV) with n × chloride, at a net charge of 0", "Loss of a proton from Te(IV) with 1 × chloride, at a net charge of q"], "method": {"solvent": "There are two models of the water, both inside a continuum. The fuller one gives each solute 12 explicit outer waters, beyond any that are bound to its centre. The other has no outer waters. The continuum has no hydrogen bonds, and hydrates small or highly charged ions too weakly, so without outer waters a reaction that neutralises charge is often too favourable by many powers of ten.", "structures": "The learned potential OrbMol-v2, with a cheap continuum and corrections from DFT, searched the number of bound waters, the donors, the protons' places, the shape and the conformation. The lowest forms were then relaxed in B3LYP-D4 by PySCF, in C-PCM water with SMD's radii, with def2-SVP on H to F, def2-TZVP on heavier atoms (less the main groups' f functions), and diffuse functions on N, chalcogens and halogens. They were ranked by their free energy in ωB97M-V, the main method, less 8 kJ/mol for each bound water, which is our estimate of its gain from outer waters. The lowest was given outer waters, as were any close second and any likely form with one or two more bound waters, which may last only among outer ones. The lowest of those was then taken, by that method and the potential's vibrations, or by DFT's own where those were in doubt. It's used in every method. The model with no outer waters uses the form from which that cluster was begun, which needn't be its own lowest. Except under its clusters, a species is described below as it is with no outer waters.", "outer_waters": "The learned potential searched about 250 arrangements of the outer waters on that form, and B3LYP-D4 relaxed the whole of the likeliest cluster in which the solute keeps its protons and ligands. Its vibrations are from one-sided differences of DFT's forces, less the potential's estimate of their anharmonic error. A solute X has the chemical potential of X(H₂O)₁₂, less that of (H₂O)₁₂ at a twelfth of the liquid's concentration. One minimum so stands for the liquid's many arrangements. Bound waters may come off as it relaxes, which leaves more than 12 outer ones, and those further ones are subtracted at water's own chemical potential. The solute's conformation isn't searched again among the waters, so it may keep an inner hydrogen bond that they would really open. A free ligand, or an ion with only water's ligands, usually has the mean of two or three independent searches. Any CCSD(T) value with outer waters is ωB97M-V's, plus what CCSD(T) changes in the reaction without them, in which each proton is for this counted as H₃O⁺ less H₂O. There is none if a species has another form among the waters.", "free_energies": "All methods share the terms for nuclear motion: a rigid rotor with B3LYP-D4's unscaled harmonic vibrations, from differences of its forces, with Grimme's free-rotor entropy for modes under about 100 cm⁻¹. Small imaginary wavenumbers, which waters' nearly free turns often give, count as real. The terms include the spin's multiplicity and the symmetry number, which for a complex and its clusters is that of its donors on the nearest ideal polyhedron, halved if it's chiral and its ligand isn't. A linear complex has the whole molecule's, if that is larger. Other forms, conformers and orbital degeneracy aren't counted. Solutes are at 1 mol/L, and water is the pure liquid.", "energies": "Final energies are single points by PySCF, in the def2-TZVPD basis with density fitting, in SMD's continuum of water at 25 °C, with SMD18's radii for Br and I and at least 2 Å for each metal. Elements past Kr have def2's scalar-relativistic core potentials, and there is no other relativity, no spin–orbit coupling and no counterpoise correction. The second continuum is C-PCM, with 1.2 times the van der Waals radii (1.32 Å for H, and at least 2.4 Å for metals) and no surface tensions. The values in a vacuum are on the same structures. There most ions with two or more negative charges don't bind their last electrons, which only the basis holds in. CCSD(T) is a composite estimate of its basis limit in a vacuum, with ωB97M-V's solvation energy added: Hartree–Fock in quadruple zeta, MP2's correlation extrapolated from triple and quadruple zeta (both by PySCF), and Psi4's DLPNO-CCSD(T) less its local MP2 in triple zeta, with its normal cut-offs, but for a tight one on pairs and looser ones on triples. The bases are jun-cc-pV(n+d)Z for H, B to F and Al to Cl, cc-pwCVnZ for the d block, and aug-cc-pwCVnZ less its highest diffuse shell for the heavier p block, with core potentials from Cu on. The d block's outer cores and the heavier p block's d shells are correlated, and other cores are frozen. On 14 small reactions of ours, the local approximation was 0.014 eV (0.6% of their mean size) from canonical CCSD(T) on average, and at most 0.04 eV (3%), and bound every complex a little too weakly.", "water": "With outer waters, a water molecule's chemical potential is the step from (H₂O)₁₂ to (H₂O)₁₃, by the means of about 16 searches of each. Without them, it's that of one molecule in the continuum, at 55.34 mol/L.", "protons": "With outer waters, the proton's chemical potential is calculated, as the step from (H₂O)₁₂ to H⁺(H₂O)₁₂. Without them it isn't calculated: its hydration free energy is −1112.5 kJ/mol, which Tissandier and colleagues derived from measurements (as given by Kelly, Cramer and Truhlar, J. Phys. Chem. B 111, 408).", "properties": "Charges, spins and Wiberg's bond orders are of ωB97M-V's orbitals in SMD, in intrinsic atomic orbitals that are built on the free atoms' Hartree–Fock orbitals. The frontier levels are that calculation's too, where the lowest empty one is often a diffuse state, and the dipole is about the centre of mass.", "tests": "Of 464 species that were searched again with twice the starts, 13 came out over 14 kJ/mol lower with outer waters, which is 2.5 powers of ten in a constant, and 13 as much higher. The largest fall was 25 kJ/mol. Of 925 searches of outer waters on ions that had several, 1 ended over 25 kJ/mol above their middle one, or the lower of two. Such a stray is left out, but wouldn't be noticed in a complex with a ligand, which nearly always has only one. In 189 reactions with no outer waters, ωB97M-V/def2-QZVPPD was 2.9 kJ/mol from the main method on average (4.2% of their free energies' mean size). In 189 reactions with no outer waters, ωB97M-V by Psi4 was 0.9 kJ/mol from the main method on average (1.3% of their free energies' mean size).", "runs": "The runs below include those on rival forms, whose warnings needn't apply to the forms that are used."}, "results": [{"model": "with 12 outer waters", "equation": "[TeCl(OH)₃(H₂O)₂] ⇌ [TeOCl(OH)₂(H₂O)]⁻ + H₂O + H⁺", "known_error": "Against 183 pKa values of complexes and oxoacids that were measured, or follow from measured constants, ωB97M-V's values with 12 outer waters were 1.6 powers of ten off on average (26% of their mean size), with a mean error of −0.3. The other methods' average misses were: PBE0-D3(BJ) 2.2, r²SCAN-D4 2.6, CCSD(T) 2.1 (on 81). Between like-charged cases that differ only in the ion or the ligand, the 1548 changes were off by 55% of their measured mean size, and 90% of the 1221 of a power of ten or more had the right sign. Within one oxidation state, the 563 changes were off by 80% of their measured mean size, and 85% of the 362 of a power of ten or more had the right sign. The check of ωB97M-V, whose marks were 2 powers of ten, 50% and 85%, was missed. For the 50 with this case's charges, the mean error was −1.0, with a standard deviation of 2.2. For the 3 with this ion, the mean error was −0.2. For the 4 with this ligand, the mean error was +0.8.", "scatter": "Independent searches of one solute's outer waters scatter by about 6 kJ/mol, which here is a standard deviation of about 1.4 in the value.", "pKa": {"ωB97M-V": 5.7, "PBE0-D3(BJ)": 4.3, "r²SCAN-D4": 3.6, "CCSD(T)": 4.0}, "agreement": "The 4 methods agree in sign, and span 2.1, or 37% of ωB97M-V's value. They share the structures and the model of the water, whose errors aren't in that spread."}, {"model": "with no outer waters", "equation": "[TeCl(OH)₃(H₂O)₂] ⇌ [TeOCl(OH)₂(H₂O)]⁻ + H₂O + H⁺", "known_error": "Against 184 pKa values of complexes and oxoacids that were measured, or follow from measured constants, ωB97M-V's values with no outer waters were 3.7 powers of ten off on average (61% of their mean size), with a mean error of −1.6. The other methods' average misses were: PBE0-D3(BJ) 3.7, r²SCAN-D4 3.6, LC-ωPBE-D3(BJ) 3.8, CCSD(T) 4.3 (on 98). Between like-charged cases that differ only in the ion or the ligand, the 1583 changes were off by 91% of their measured mean size, and 87% of the 1256 of a power of ten or more had the right sign. Within one oxidation state, the 564 changes were off by 118% of their measured mean size, and 85% of the 363 of a power of ten or more had the right sign. The check of ωB97M-V, whose marks were 2 powers of ten, 50% and 85%, was missed. For the 51 with this case's charges, the mean error was −1.4, with a standard deviation of 3.9. For the 3 with this ion, the mean error was +1.6. For the 4 with this ligand, the mean error was −2.4.", "pKa": {"ωB97M-V": 3.8, "PBE0-D3(BJ)": 6.5, "r²SCAN-D4": 5.5, "LC-ωPBE-D3(BJ)": 6.1, "CCSD(T)": 3.7}, "agreement": "The 5 methods agree in sign, and span 2.8, or 74% of ωB97M-V's value. They share the structures and the model of the water, whose errors aren't in that spread.", "in_another_continuum": {"ωB97M-V in C-PCM": 4.8}}], "free_energy's_parts_kJ_per_mol": {"ωB97M-V energy in a vacuum": 1420.3, "ωB97M-V SMD solvation": -213.4, "the protons' cited hydration": -1112.5, "B3LYP-D4 nuclear motion, with spin and symmetry": -72.7, "total with no outer waters": 21.7, "ωB97M-V change to the model with outer waters": 10.8, "total with 12 outer waters": 32.5}, "species": [{"species": "[TeCl(OH)₃(H₂O)₂]", "spin": "singlet", "coordination_number": 6, "shape": "distorted octahedral", "opposite_each_other": ["Cl and OH", "H₂O and OH", "H₂O and OH"], "bonds_to_the_centre": [{"donor": "Cl", "B3LYP-D4_lengths_Å": [2.743], "ωB97M-V_bond_orders": [0.33]}, {"donor": "OH", "B3LYP-D4_lengths_Å": [1.974, 1.985, 1.999], "ωB97M-V_bond_orders": [0.73, 0.72, 0.68]}, {"donor": "H₂O", "B3LYP-D4_lengths_Å": [2.732, 2.742], "ωB97M-V_bond_orders": [0.09, 0.09]}], "ωB97M-V_charges_e": {"Te": 2.05, "Cl": -0.72, "H₂O, on average": 0.06, "OH, on average": -0.48}, "most_positive_proton": {"on": "O", "ωB97M-V_charge_e": 0.421, "B3LYP-D4_bond_length_Å": 0.971}, "ωB97M-V_levels_eV": {"highest filled": -9.665, "lowest empty": 0.458}, "ωB97M-V_dipole_D": 12.05, "ωB97M-V_SMD_solvation_energy_kJ_per_mol": -150.6, "CCSD_T1_diagnostic": 0.0142, "B3LYP-D4_zero_point_energy_kJ_per_mol": 228.3, "symmetry_number": 1, "searched": {"relaxations by the learned potential": 132, "constitutions ranked by DFT": 7, "forms that DFT began to relax": 6}, "other_forms": [{"form": "[TeCl(OH)₃(H₂O)]", "spin": "singlet", "shape": "square pyramidal", "donors": {"Cl": 1, "OH": 3, "H₂O": 1}, "free_energy_above_it_with_no_outer_waters_kJ_per_mol": {"ωB97M-V": -9.8, "PBE0-D3(BJ)": -10.3, "r²SCAN-D4": -8.9, "LC-ωPBE-D3(BJ)": -12.1}}, {"form": "[TeCl(OH)₃]", "spin": "singlet", "shape": "seesaw", "donors": {"Cl": 1, "OH": 3}, "free_energy_above_it_with_no_outer_waters_kJ_per_mol": {"ωB97M-V": -17.4, "PBE0-D3(BJ)": -18.3, "r²SCAN-D4": -15.0, "LC-ωPBE-D3(BJ)": -22.2}}], "B3LYP-D4_harmonic_wavenumbers_cm⁻¹": "8i 48 55 67 82 104 119 143 147 155 184 204 235 252 267 286 305 317 337 361 374 532 549 586 953 976 1029 1567 1572 3715 3717 3751 3752 3753 3832 3832", "B3LYP-D4_atoms_Å": "Te 0.000 0.000 0.000; Cl 2.654 0.606 0.336; O -1.193 2.420 0.428; O 0.667 -1.867 -0.084; O -0.600 -0.609 -2.606; O -0.004 0.070 1.973; O -1.812 -0.786 0.308; H -1.361 -0.081 -2.897; H -2.266 -0.899 -0.546; H -1.662 2.674 -0.384; H 1.641 -1.857 -0.126; H -0.899 -1.530 -2.679; H 0.868 0.388 2.272; H -1.894 2.310 1.090", "forms_compared_with_outer_waters": {"about": "Each is from its own search, and as DFT left it. Their free energies are by ωB97M-V and the learned potential's vibrations, and are unsure by about 10 kJ/mol. ", "forms": [{"form": "[TeCl(OH)₃(H₂O)₂]", "spin": "singlet", "shape": "octahedral", "donors": {"Cl": 1, "H₂O": 2, "OH": 3}, "free_energy_kJ_per_mol": 0}, {"form": "[TeCl(OH)₃(H₂O)]", "spin": "singlet", "shape": "square pyramidal", "donors": {"Cl": 1, "OH": 3, "H₂O": 1}, "free_energy_kJ_per_mol": 12}]}, "its_clusters_with_outer_waters": [{"hydrogen_bonds_given_to_the_outer_waters": 7, "hydrogen_bonds_taken_from_them": 7, "ωB97M-V_charge_on_them_e": 0.13, "B3LYP-D4_bonds_to_the_centre_Å": {"Cl": [3.052], "OH": [1.956, 1.973, 1.979], "H₂O": [2.69, 2.71]}, "ωB97M-V_chemical_potential_less_that_with_no_outer_waters_kJ_per_mol": -2.8}], "the_first_cluster's_B3LYP-D4_atoms_Å": "Te 0.000 0.000 0.000; Cl 2.961 0.731 0.100; O -0.957 2.486 0.371; O 0.568 -1.887 -0.089; O -0.666 -0.447 -2.588; O 0.161 -0.054 1.949; O -1.875 -0.578 0.255; H -1.178 0.348 -2.909; H -2.203 -1.133 -0.514; H -0.728 2.888 -0.505; H 1.356 -1.985 -0.704; H -1.342 -1.157 -2.489; H 0.265 0.868 2.332; H -1.933 2.365 0.385; O -2.626 -2.129 -1.781; H -2.387 -3.000 -1.397; H -3.595 -2.073 -1.963; O -5.190 -1.440 -2.371; H -5.018 -0.471 -2.282; H -5.866 -1.638 -1.705; O 1.704 -0.548 -3.788; H 0.764 -0.602 -3.468; H 1.692 -0.799 -4.723; O -0.230 3.327 -2.108; H -0.092 4.262 -2.317; H 0.621 2.864 -2.343; O 2.750 -1.963 -1.667; H 3.184 -1.233 -1.184; H 2.453 -1.540 -2.509; O -4.492 1.235 -2.144; H -5.196 1.869 -2.349; H -4.256 1.396 -1.196; O 2.985 3.007 2.314; H 3.065 2.347 1.590; H 3.154 3.862 1.888; O 0.311 2.488 2.813; H -0.143 2.730 1.976; H 1.250 2.756 2.678; O -1.149 -4.053 -0.489; H -1.444 -4.363 0.381; H -0.548 -3.297 -0.296; O 2.067 2.006 -2.676; H 1.951 1.176 -3.191; H 2.409 1.694 -1.811; O -2.045 1.699 -3.424; H -1.528 2.392 -2.955; H -2.913 1.632 -2.965; O -3.549 1.533 0.385; H -4.125 1.550 1.164; H -3.028 0.691 0.441"}, {"species": "[TeOCl(OH)₂(H₂O)]⁻", "spin": "singlet", "coordination_number": 5, "shape": "distorted square pyramidal", "opposite_each_other": ["Cl and OH", "H₂O and OH"], "bonds_to_the_centre": [{"donor": "Cl", "B3LYP-D4_lengths_Å": [2.854], "ωB97M-V_bond_orders": [0.24]}, {"donor": "O", "B3LYP-D4_lengths_Å": [1.849], "ωB97M-V_bond_orders": [1.11]}, {"donor": "OH", "B3LYP-D4_lengths_Å": [2.009, 2.043], "ωB97M-V_bond_orders": [0.66, 0.6]}, {"donor": "H₂O", "B3LYP-D4_lengths_Å": [2.846], "ωB97M-V_bond_orders": [0.07]}], "ωB97M-V_charges_e": {"Te": 1.97, "Cl": -0.79, "OH, on average": -0.54, "O": -1.15, "H₂O": 0.05}, "most_positive_proton": {"on": "O", "ωB97M-V_charge_e": 0.417, "B3LYP-D4_bond_length_Å": 0.971}, "ωB97M-V_levels_eV": {"highest filled": -9.218, "lowest empty": 0.649}, "ωB97M-V_dipole_D": 11.95, "ωB97M-V_SMD_solvation_energy_kJ_per_mol": -333.2, "CCSD_T1_diagnostic": 0.0176, "B3LYP-D4_zero_point_energy_kJ_per_mol": 137.1, "symmetry_number": 0.5, "searched": {"relaxations by the learned potential": 132, "constitutions ranked by DFT": 8, "forms that DFT began to relax": 6}, "other_forms": [{"form": "[TeOCl(OH)₂]⁻", "spin": "singlet", "shape": "seesaw", "donors": {"Cl": 1, "OH": 2, "O": 1}, "free_energy_above_it_with_no_outer_waters_kJ_per_mol": {"ωB97M-V": -15.2, "PBE0-D3(BJ)": -16.0, "r²SCAN-D4": -13.6, "LC-ωPBE-D3(BJ)": -17.9}}], "B3LYP-D4_harmonic_wavenumbers_cm⁻¹": "40i 66 78 104 118 148 154 200 244 249 263 283 312 364 478 526 751 944 975 1568 3699 3757 3767 3837", "B3LYP-D4_atoms_Å": "Te 0.000 0.000 0.000; Cl -0.153 1.330 -2.520; O 0.492 -1.411 1.394; O 1.002 1.369 0.735; O 1.450 -0.953 -1.014; O -1.877 0.658 2.036; H -0.127 -1.332 2.140; H 1.473 -0.547 -1.901; H -2.228 -0.149 2.445; H -1.350 1.074 2.737", "its_clusters_with_outer_waters": [{"hydrogen_bonds_given_to_the_outer_waters": 3, "hydrogen_bonds_taken_from_them": 7, "ωB97M-V_charge_on_them_e": -0.32, "B3LYP-D4_bonds_to_the_centre_Å": {"Cl": [2.857], "O": [1.87], "OH": [1.994, 2.02], "H₂O": [2.858]}, "ωB97M-V_chemical_potential_less_that_with_no_outer_waters_kJ_per_mol": -8.1}], "the_first_cluster's_B3LYP-D4_atoms_Å": "Te 0.000 0.000 0.000; Cl -0.316 2.120 -1.889; O 0.650 -1.736 0.801; O 0.870 1.136 1.204; O 1.551 -0.336 -1.208; O -1.885 -0.327 2.123; H 0.025 -2.087 1.493; H 1.552 0.369 -1.882; H -1.811 -1.286 2.302; H -1.324 0.090 2.824; O -0.839 -2.849 2.795; H -0.604 -3.778 2.556; H -0.189 -2.567 3.484; O 2.916 -1.733 2.340; H 3.273 -0.819 2.235; H 2.125 -1.730 1.746; O -3.869 1.153 1.004; H -4.545 1.350 1.669; H -3.210 0.578 1.466; O 0.029 0.728 3.751; H 0.436 0.903 2.863; H -0.176 1.618 4.119; O 1.072 -1.731 4.475; H 1.813 -1.769 3.829; H 0.715 -0.821 4.357; O 1.599 -4.216 -0.018; H 2.508 -4.197 0.359; H 1.269 -3.301 0.123; O 3.484 0.911 1.781; H 2.525 1.028 1.536; H 3.618 1.487 2.548; O -2.469 3.371 0.130; H -2.990 2.596 0.454; H -1.911 3.007 -0.587; O -0.204 3.610 1.731; H -1.054 3.599 1.232; H 0.205 2.737 1.507; O -0.054 -5.326 1.874; H 0.484 -5.822 2.510; H 0.588 -5.001 1.191; O -0.552 3.362 4.402; H -0.486 3.533 3.424; H -1.489 3.486 4.618; O 4.115 -3.893 1.177; H 4.301 -4.544 1.870; H 3.788 -3.091 1.658"}], "run_times": ["a search by a learned potential (OrbMol-v2, with a cheap continuum), with single points and forces by B3LYP-D4 in C-PCM water in PySCF, 2 runs (13 to 14 atoms): 129 to 154 s each on 8 vCPUs (AMD EPYC, Intel Xeon).", "relaxation of the likeliest forms by B3LYP-D4 in C-PCM water, in PySCF, 2 runs (13 to 14 atoms): 183 to 194 s each on 8 vCPUs (AMD EPYC).", "a search by a learned potential (OrbMol-v2, with a cheap continuum), with single points by B3LYP-D4 in C-PCM water in PySCF (3 atoms): 18 s on 8 vCPUs (AMD EPYC).", "relaxation of the likeliest forms by B3LYP-D4 in C-PCM water, in PySCF (3 atoms): 17 s on 4 vCPUs (AMD EPYC).", "vibrations by B3LYP-D4 in C-PCM water, in PySCF, 5 runs (3 to 11 atoms): 5 to 344 s each on 4 vCPUs (AMD EPYC, Intel Xeon).", "def2-TZVPD single points in PySCF, in four functionals in SMD water, and in ωB97M-V also in C-PCM and a vacuum, 9 runs (3 to 14 atoms): 11 to 285 s each on 4 vCPUs (AMD EPYC, Intel Xeon).", "vibrations by B3LYP-D4 in C-PCM water, in PySCF (14 atoms): 211 s on 16 vCPUs (AMD EPYC).", "a search for forms with more bound waters by a learned potential (OrbMol-v2, with a cheap continuum), with single points by B3LYP-D4 in C-PCM water in PySCF, 2 runs (13 to 14 atoms): 38 to 52 s each on 8 vCPUs (AMD EPYC, Intel Xeon).", "a search of outer waters by a learned potential (OrbMol-v2, with a cheap continuum), 6 runs (43 to 50 atoms): 443 to 969 s each on 32 vCPUs (AMD EPYC, Intel Xeon).", "relaxation with outer waters by B3LYP-D4 in C-PCM water, in PySCF, 6 runs (43 to 50 atoms): 502 to 1,065 s each on 16 vCPUs (AMD EPYC, Intel Xeon).", "def2-TZVPD single points in PySCF, in three functionals in SMD water, 6 runs (43 to 50 atoms): 682 to 1,222 s each on 16 vCPUs (AMD EPYC, Intel Xeon).", "vibrations with outer waters by B3LYP-D4 in C-PCM water, in PySCF, 4 runs (46 to 50 atoms): 1,120 to 1,951 s each on 32 vCPUs (AMD EPYC)."]}